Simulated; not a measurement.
{"formula": "BiCm3Sn4O14", "space_group": "R-3m", "property": "relaxed structure and formation energy", "method": {"name": "r²SCAN", "program": "dft", "known_error": "On compounds of Pa to Cm in our tests, with or without rVV10, it missed over 50 measured formation enthalpies by 0.07 to 0.08 eV per atom and 147 volumes by 2.2% on average."}, "notes": ["DFT took every step of the relaxation. No distortion of lower symmetry was looked for, except any that an order of spins or orbitals brings, so the crystal may be unstable against one.", "The values with spin–orbit coupling rest on a further run, with no atom moved and the spins started along c. All the others leave it out. With Pa to Cm we haven't tested the coupling's effect on the formation energy against measurement, and it can differ much between functionals and between programs.", "The hull is built from a list of measured and predicted phases of these elements, in the same method. Most of those were relaxed by a learned potential and then loosely by DFT, which in a few left the potential's cell as it was.", "In our tests the cohesive energies of Th to Cm missed by up to 1 eV per atom.", "Without spin–orbit coupling, which lowers free atoms of Tl, Pb, Bi and Po, the cohesive energy is too high.", "The density takes Cm's mass number as 247.", "A label such as Sn1 counts that element's sites, in the structure's order.", "Our list of phases has no other structure of this formula, so none was compared.", "Nearly all the compounds of Cm from which the hull is built are copies of like elements' compounds, so a missing competing phase is likelier than usual.", "Curium has no stable isotope, so this crystal is radioactive.", "With spin–orbit coupling a gap in r²SCAN is usually too narrow, so it needn't be nearer the real one than the gap without.", "r²SCAN can choose the wrong magnetic order, or give one to a crystal that really has none."], "caution": "Some of these results are doubtful; see the notes after them.", "values": {"formation_energy_eV_per_atom": -2.435, "energy_above_hull_meV_per_atom": 3, "cohesive_energy_eV_per_atom": 5.45, "band_gap_eV": 2.64, "gap_is_direct": false, "least_direct_gap_eV": 2.8, "density_g_per_cm3": 9.22, "volume_Å3_per_atom": 13.5, "magnetic_order": "ferrimagnetic", "kind_of_order_is_decided_in_this_method": false, "net_moment_μB_per_formula_unit": 7.0, "formation_energy_with_spin_orbit_eV_per_atom": -2.395, "band_gap_with_spin_orbit_eV": 2.18, "dimensions_of_bonding": 3, "is_polar": false, "nearest_neighbours_Å": {"Sn–O": 2.06, "Cm–O": 2.29, "Bi–O": 2.3}, "neighbours": {"Bi": "8 O (2 at 2.30 and 6 at 2.60 Å, the nearest two 180° apart)", "Cm": "8 O (2 at 2.29, 2 at 2.56 and 4 at 2.58 Å)", "Sn1 and Sn2": "6 O at 2.06 to 2.07 Å [SnO₆ octahedron, angles 82 to 98°]", "O1": "3 Cm at 2.29 Å and 1 Bi at 2.30 Å", "O2": "2 Sn at 2.07 Å (130° apart), 1 Cm at 2.56 Å and 1 Bi at 2.60 Å", "O3": "2 Sn at 2.06 and 2.07 Å (130° apart) and 2 Cm at 2.58 Å"}, "shortest_distances_of_other_pairs_Å": {"Bi–Cm": 3.74, "Cm–Sn": 3.74, "Sn–Sn": 3.74, "Bi–Sn": 3.75, "Cm–Cm": 3.75}, "lowest_mixture_of_other_formulas": [{"formula": "Cm2Sn2O7", "space_group": "Fd-3m", "share_of_atoms": 0.75, "formation_energy_eV_per_atom": -2.706, "structure_is_by_analogy": true}, {"formula": "Bi2Sn2O7", "space_group": "Cc", "share_of_atoms": 0.25, "formation_energy_eV_per_atom": -1.634, "structure_is_from": "OQMD"}], "energy_above_that_mixture_meV_per_atom": 3}, "structure": {"cell": {"a": 7.501, "c": 18.291}, "sites": [["Bi", "3a", 0, 0, 0], ["Cm", "9d", 0.5, 0, 0.5], ["Sn", "3b", 0, 0, 0.5], ["Sn", "9e", 0.5, 0, 0], ["O", "6c", 0, 0, 0.1255], ["O", "18h", 0.1374, 0.8626, 0.6948], ["O", "18h", 0.1386, 0.8614, 0.4444]], "relaxed_in": "r²SCAN", "before_relaxation": {"source": "a guess, made by putting other elements into another crystal's structure, with its cell estimated from like compounds, by learned potentials and a fit to DFT's volumes", "space_group": "R-3m", "cell": {"a": 7.513, "c": 18.286}, "sites": [["Bi", "3a", 0, 0, 0], ["Cm", "9d", 0.5, 0, 0.5], ["Sn", "3b", 0, 0, 0.5], ["Sn", "9e", 0.5, 0, 0], ["O", "6c", 0, 0, 0.1256], ["O", "18h", 0.1381, 0.8619, 0.695], ["O", "18h", 0.1394, 0.8606, 0.4448]]}}, "notes_on_the_results": {"notes": ["Through its 8 O, Bi shares edges with 6 Cm and 6 Sn. Through its 8 O, Cm shares edges with 2 Bi, 4 Cm and 6 Sn. Through its 6 O, Sn1 shares edges with 6 Cm, and corners with 6 Sn (Sn–O–Sn 130°). Through its 6 O, Sn2 shares edges with 2 Bi and 4 Cm, and corners with 6 Sn (Sn–O–Sn 130°).", "The formation energy is relative to rhombohedral Bi, antiferromagnetic distorted double hcp Cm, grey Sn and O₂ molecules.", "The relaxed crystal is itself among the listed phases, one built by analogy with a form of Y₃BiSn₄O₁₄.", "The magnetic order is undecided, since the lowest states are too close to rank with confidence.", "The gap depends on the order: in r²SCAN and on the same k-points, another state, with opposed spins and no net moment, has a gap that is 0.16 eV wider.", "The band gap is indirect, from a point near k = (0.28, 0, 1.25) to Γ. Both edges of the gap belong to the majority spin. The least direct gap within one spin lies at Γ. Here k is in the reciprocal axes of the conventional cell.", "Without spin–orbit coupling, a wide gap in r²SCAN of an oxide of Bi is typically within about 10% of the measured edge of absorption."]}, "run_times": {"relaxation_and_ground_state": ["r²SCAN single point, 5 runs (spin-polarised): from 50 s to 75 s (both of those: 22 atoms, 3×3×3 k-mesh, light settings) on 4 vCPUs (Intel Xeon), summing to 5.3 min.", "r²SCAN single point, 7 runs (spin-polarised): from 15 s (44 atoms, 16 k-points, light settings) to 3.9 min (44 atoms, 64 k-points) on 16 vCPUs, summing to 7.5 min.", "r²SCAN relaxation (22 atoms, 3×3×3 k-mesh, spin-polarised, 5 steps): 52 s on 16 vCPUs (Intel Xeon).", "r²SCAN single point with band energies, 4 runs (22 atoms, spin-polarised): from 38 s (3×3×3 k-mesh, bands at 15 k-points) to 2.0 min (128 k-points, bands at 22 k-points) on 16 vCPUs (Intel Xeon), summing to 5.1 min.", "r²SCAN+SOC single point with band energies, 2 runs (22 atoms, 3×3×3 k-mesh): 5.5 min (bands at 15 k-points) and 17 min (with a search for the band edges over many further k-points) on 16 vCPUs (Intel Xeon).", "Together these used 10 vCPU-hours."]}}